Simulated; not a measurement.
{"material": "amorphous SiO₂/largely crystalline HfO₂ with an oxide layer of 50% Ba and 50% Ta", "family": "dipole layers between amorphous silica and largely crystalline hafnia", "design": {"dopant": "Ta", "codopant": "Ba", "share": 50}, "added_cations_1e14_per_cm2": {"Ba": 3.63, "Ta": 3.63}, "method": "Learned potentials made this structure. NEP89 quenched the two films, and PET-MAD relaxed them, and then, with every mass set to 25 u, melted the middle of the stack at 5000 K, held it at 3200 K for 4.5 ps, cooled it to 1400 K in 9 ps and then to 100 K, and relaxed it. r²SCAN at 500 eV (PAW, Γ point, dipole correction) then relaxed it for up to 12 steps, towards 0.12 eV/Å. Atoms tagged 0 stayed where the potentials put them, and those tagged 2 moved as one body. The undoped stacks' and crystalline oxides' values were calculated beforehand in the DFT code, with the same PAW files. A threshold shift is the vacuum step of a blank, which is the same stack with a layer of HfO₂, less this stack's.", "check_against_measurements": "This method missed its check: for six elements, differences between mean shifts were 0.32 V off, where 0.25 was allowed and predicting no change gives 0.44. That supports a large change's direction, and not its size. The other quantities are unchecked. No measured shift was compared for Ba.", "limits": "There is no silicon channel, gate metal or fixed charge, and the layer was put at the interface by hand. The potentials have no explicit long-range electrostatics. PET-MAD's energies favour large dipoles more than r²SCAN's do, so it probably exaggerates differences between layers. The slab's free faces can set its gap. The melt's height is fixed by an assumed volume for each oxide, which the added thickness mostly repeats.", "note": "This is one small glass. Its step scatters from glass to glass by 0.6 to 1.2 V, depending on the layer, so only the mean of many is a prediction. A state's shares are as the DFT code divides it among the atoms, and another division would give other shares.", "zero_of_the_shifts": "The blank only adds HfO₂ to HfO₂, which should shift nothing, yet its vacuum step lies 0.26 ± 0.05 V from that of the stack with no layer, for an unknown cause. So the zero of these shifts is unsure by about that much, and those from the blank were mostly more negative than the measured ones.", "threshold_shift_of_all_cells_V": {"mean": -0.731, "standard_error": 0.082, "cells": 128, "mean_from_the_stack_with_no_layer": -0.466}, "r2SCAN": {"vacuum_step_hafnia_less_silica_eV": -1.784, "slab_gap_eV": 4.238, "highest_filled_state_shares": {"Si": 0.05, "O": 0.95, "Hf": 0.0, "Ba": 0.0, "Ta": 0.0}, "lowest_empty_state_shares": {"Si": 0.0, "O": 0.4, "Hf": 0.45, "Ba": 0.01, "Ta": 0.14}, "threshold_shift_V": -0.308, "largest_force_left_eV_per_angstrom": 0.116, "dopants": {"Ba": {"effective_coordination_number": 6.05, "oxygen_bond_angstrom": 2.739, "share_of_its_oxygens_on_Si": 0.43, "share_of_its_oxygens_on_Hf": 0.39}, "Ta": {"effective_coordination_number": 4.61, "oxygen_bond_angstrom": 1.918, "share_of_its_oxygens_on_Si": 0.22, "share_of_its_oxygens_on_Hf": 0.44}}, "Si_O_Si_bridges": 45, "oxygens_on_one_Si": 7, "O_O_bonds": 0}, "structure_from_the_learned_potentials": {"cell_angstrom": [10.5, 10.5, 30.0], "elements": "Si O Si Si Si O O O O Si O O Si O O O O O Si O O Si O O Si Si O Si O Si O O O O Si O O Si O Si O O O Si Si O Si Si Si O Si O O O Si O O O O O O O O Si O O O O O Si O O O Hf Hf Hf Hf Hf Hf O Hf O Hf O O O O O Hf Hf O O O O Hf O O O Hf O O O O O Hf O O O O Hf Hf Hf Hf O O O O O O O O Hf O Hf O O O Hf O O O O Hf O O O O Hf O Hf O O Hf O Ba Ba Ta O Ba O O Ta O O O Ta O O O O O O O O Ba Ta", "tags": "1111011000111011111000110010011000100100011110010011110001100100001101111212212111112121222112222111121212112122121122111121122111221122222212221111111111111111111111", "positions_angstrom": [[0.034, 8.608, 11.128], [9.903, 9.928, 11.896], [6.082, 7.258, 11.896], [2.551, 7.847, 9.618], [8.864, 7.868, 6.46], [10.231, 2.076, 11.987], [0.585, 4.608, 12.019], [5.533, 2.681, 6.798], [7.373, 4.471, 6.158], [2.384, 2.802, 9.013], [1.364, 8.001, 17.45], [9.169, 3.845, 10.396], [5.601, 4.453, 11.722], [10.433, 10.126, 8.689], [3.622, 9.258, 9.603], [8.89, 1.144, 9.947], [9.34, 8.117, 10.167], [3.191, 1.566, 9.774], [8.009, 7.48, 9.536], [9.747, 3.645, 5.509], [7.304, 3.575, 8.602], [9.928, 2.061, 5.889], [6.608, 5.684, 12.129], [0.095, 7.311, 12.208], [4.35, 5.27, 8.918], [6.373, 3.944, 7.308], [1.516, 8.861, 10.659], [0.784, 9.171, 7.676], [3.167, 4.187, 8.798], [1.214, 6.139, 11.906], [2.237, 6.115, 13.173], [6.188, 0.344, 5.779], [8.029, 0.079, 7.624], [1.421, 7.861, 8.362], [0.038, 3.402, 11.066], [2.064, 2.247, 7.55], [4.922, 0.519, 8.132], [6.188, 1.309, 11.908], [10.311, 8.581, 6.54], [8.949, 4.845, 6.29], [3.718, 6.763, 8.997], [10.473, 9.23, 15.583], [6.393, 8.055, 13.254], [8.5, 4.52, 9.118], [4.217, 0.271, 9.575], [1.906, 10.106, 6.993], [2.13, 1.106, 6.417], [9.216, 0.861, 11.504], [5.07, 1.144, 6.632], [5.334, 5.141, 7.649], [3.852, 6.191, 13.094], [4.437, 7.111, 11.874], [5.413, 0.56, 10.7], [7.921, 5.893, 9.672], [7.746, 10.481, 6.019], [3.649, 1.097, 5.833], [9.071, 6.394, 5.785], [5.165, 4.78, 10.224], [6.157, 2.947, 11.818], [9.815, 1.931, 7.518], [0.899, 1.515, 5.418], [5.561, 0.845, 13.301], [9.45, 4.824, 7.848], [9.256, 0.728, 8.457], [8.181, 7.773, 7.945], [7.981, 8.925, 5.579], [4.31, 4.623, 12.759], [7.758, 0.9, 12.16], [8.751, 1.072, 5.302], [10.472, 8.004, 16.624], [6.759, 7.91, 10.538], [1.088, 3.059, 9.924], [1.545, 9.092, 20.418], [7.032, 9.134, 24.269], [5.329, 7.642, 19.316], [8.782, 6.55, 23.17], [5.28, 1.298, 23.168], [3.556, 4.842, 20.664], [5.28, 6.547, 23.172], [3.302, 5.909, 18.804], [7.09, 4.73, 20.522], [5.936, 1.398, 16.359], [6.635, 5.298, 17.17], [2.455, 2.701, 17.141], [1.779, 10.429, 24.639], [8.829, 3.81, 20.438], [0.035, 5.141, 22.691], [3.578, 8.615, 19.025], [0.031, 9.136, 24.27], [1.78, 6.548, 23.175], [0.028, 10.39, 22.686], [3.544, 0.972, 19.05], [1.804, 1.088, 21.019], [3.529, 10.386, 22.684], [0.031, 3.884, 24.272], [7.032, 2.411, 22.88], [1.778, 2.735, 24.696], [5.161, 6.28, 20.876], [8.674, 7.523, 19.357], [6.867, 0.983, 19.055], [10.492, 6.474, 19.169], [8.782, 7.985, 24.697], [0.549, 3.982, 18.5], [5.28, 10.426, 24.641], [7.074, 10.233, 20.571], [0.032, 7.667, 22.88], [1.706, 3.732, 20.729], [6.434, 3.808, 18.681], [8.779, 10.427, 24.645], [3.501, 10.115, 20.554], [8.782, 1.299, 23.17], [3.531, 9.134, 24.268], [10.481, 0.028, 20.581], [1.781, 7.988, 24.698], [5.26, 1.024, 21.06], [8.714, 6.283, 21.05], [7.033, 10.384, 22.684], [3.53, 7.66, 22.883], [6.991, 8.757, 19.074], [9.028, 9.092, 20.49], [5.268, 9.064, 20.816], [5.333, 2.224, 19.4], [0.03, 2.418, 22.877], [1.802, 2.325, 19.21], [1.91, 6.28, 21.026], [7.032, 7.661, 22.881], [8.778, 5.176, 24.642], [1.878, 7.444, 19.305], [8.763, 1.001, 21.09], [1.909, 5.176, 16.295], [5.281, 2.734, 24.694], [3.527, 5.134, 22.688], [10.473, 4.882, 20.513], [5.337, 3.664, 20.94], [7.028, 5.135, 22.686], [3.53, 2.411, 22.881], [5.279, 5.176, 24.644], [3.53, 3.883, 24.272], [8.782, 2.735, 24.698], [1.778, 1.3, 23.166], [7.066, 6.43, 15.487], [5.281, 7.986, 24.695], [7.031, 3.882, 24.27], [1.781, 5.178, 24.651], [8.814, 7.941, 14.015], [8.272, 0.407, 17.007], [10.389, 4.713, 16.777], [10.429, 3.404, 15.56], [2.112, 3.241, 14.216], [6.807, 9.38, 15.409], [0.37, 0.938, 18.797], [5.703, 7.805, 15.387], [9.214, 8.325, 17.608], [3.64, 3.489, 19.106], [4.37, 6.689, 14.512], [5.11, 0.415, 15.084], [8.547, 4.705, 17.137], [5.436, 7.153, 17.242], [3.438, 1.197, 14.955], [4.848, 4.452, 16.496], [4.304, 9.233, 15.668], [1.937, 6.453, 10.542], [7.068, 6.214, 19.009], [10.201, 6.535, 15.953], [2.174, 10.376, 16.732], [3.224, 4.429, 17.356]]}, "structure_after_r2SCAN": {"cell_angstrom": [10.5, 10.5, 30.0], "elements": "Si O Si Si Si O O O O Si O O Si O O O O O Si O O Si O O Si Si O Si O Si O O O O Si O O Si O Si O O O Si Si O Si Si Si O Si O O O Si O O O O O O O O Si O O O O O Si O O O Hf Hf Hf Hf Hf Hf O Hf O Hf O O O O O Hf Hf O O O O Hf O O O Hf O O O O O Hf O O O O Hf Hf Hf Hf O O O O O O O O Hf O Hf O O O Hf O O O O Hf O O O O Hf O Hf O O Hf O Ba Ba Ta O Ba O O Ta O O O Ta O O O O O O O O Ba Ta", "tags": "1111011000111011111000110010011000100100011110010011110001100100001101111212212111112121222112222111121212112122121122111121122111221122222212221111111111111111111111", "positions_angstrom": [[0.024, 8.633, 11.137], [9.877, 9.963, 11.89], [6.12, 7.33, 11.935], [2.553, 7.855, 9.617], [8.864, 7.868, 6.46], [10.194, 2.118, 12.003], [0.609, 4.642, 12.053], [5.533, 2.681, 6.798], [7.373, 4.471, 6.158], [2.384, 2.802, 9.013], [1.236, 8.398, 17.702], [9.198, 3.894, 10.395], [5.597, 4.529, 11.754], [10.433, 10.126, 8.689], [3.624, 9.269, 9.624], [8.883, 1.16, 9.942], [9.358, 8.108, 10.166], [3.188, 1.57, 9.773], [8.013, 7.491, 9.539], [9.747, 3.645, 5.509], [7.304, 3.575, 8.602], [9.928, 2.061, 5.889], [6.622, 5.749, 12.144], [0.088, 7.353, 12.246], [4.35, 5.27, 8.918], [6.373, 3.944, 7.308], [1.509, 8.874, 10.668], [0.784, 9.171, 7.676], [3.167, 4.187, 8.798], [1.217, 6.184, 11.934], [2.25, 6.204, 13.2], [6.188, 0.344, 5.779], [8.029, 0.079, 7.624], [1.421, 7.861, 8.362], [0.052, 3.436, 11.086], [2.064, 2.247, 7.55], [4.922, 0.519, 8.132], [6.159, 1.373, 11.917], [10.311, 8.581, 6.54], [8.949, 4.845, 6.29], [3.718, 6.763, 8.997], [10.358, 9.576, 15.781], [6.434, 8.126, 13.298], [8.495, 4.534, 9.116], [4.219, 0.282, 9.58], [1.906, 10.106, 6.993], [2.13, 1.106, 6.417], [9.19, 0.906, 11.504], [5.07, 1.144, 6.632], [5.334, 5.141, 7.649], [3.872, 6.314, 13.139], [4.468, 7.21, 11.912], [5.412, 0.599, 10.707], [7.896, 5.904, 9.666], [7.746, 10.481, 6.019], [3.649, 1.097, 5.833], [9.071, 6.394, 5.785], [5.14, 4.822, 10.256], [6.127, 3.01, 11.84], [9.815, 1.931, 7.518], [0.899, 1.515, 5.418], [5.485, 0.934, 13.303], [9.45, 4.824, 7.848], [9.256, 0.728, 8.457], [8.181, 7.773, 7.945], [7.981, 8.925, 5.579], [4.34, 4.745, 12.832], [7.73, 0.959, 12.169], [8.751, 1.072, 5.302], [10.367, 8.367, 16.837], [6.788, 7.957, 10.561], [1.11, 3.072, 9.96], [1.459, 9.467, 20.663], [6.928, 9.511, 24.513], [5.242, 8.027, 19.513], [8.678, 6.927, 23.414], [5.176, 1.676, 23.411], [3.451, 5.225, 20.908], [5.176, 6.925, 23.415], [3.202, 6.285, 19.029], [6.979, 5.126, 20.769], [5.89, 1.577, 16.377], [6.556, 5.656, 17.403], [2.387, 3.042, 17.374], [1.675, 10.806, 24.882], [8.722, 4.21, 20.686], [-0.069, 5.519, 22.935], [3.479, 8.997, 19.243], [-0.072, 9.514, 24.514], [1.676, 6.926, 23.418], [-0.076, 10.768, 22.93], [3.456, 1.341, 19.291], [1.707, 1.474, 21.259], [3.425, 10.763, 22.927], [-0.072, 4.262, 24.516], [6.928, 2.788, 23.124], [1.675, 3.112, 24.939], [5.063, 6.67, 21.097], [8.578, 7.886, 19.586], [6.732, 1.358, 19.268], [10.403, 6.848, 19.419], [8.678, 8.363, 24.941], [0.459, 4.344, 18.724], [5.176, 10.804, 24.884], [6.985, 10.625, 20.792], [-0.072, 8.044, 23.124], [1.599, 4.113, 20.965], [6.32, 4.196, 18.941], [8.675, 10.805, 24.888], [3.403, 10.484, 20.791], [8.678, 1.676, 23.413], [3.428, 9.512, 24.512], [10.391, 0.4, 20.822], [1.677, 8.366, 24.942], [5.161, 1.402, 21.307], [8.602, 6.676, 21.291], [6.929, 10.762, 22.928], [3.426, 8.038, 23.126], [6.903, 9.144, 19.297], [8.947, 9.48, 20.677], [5.174, 9.438, 21.022], [5.22, 2.608, 19.67], [-0.073, 2.796, 23.121], [1.691, 2.691, 19.438], [1.816, 6.668, 21.269], [6.928, 8.038, 23.124], [8.674, 5.554, 24.885], [1.781, 7.819, 19.54], [8.665, 1.375, 21.324], [1.832, 5.524, 16.522], [5.177, 3.112, 24.938], [3.423, 5.511, 22.932], [10.373, 5.26, 20.761], [5.233, 4.049, 21.205], [6.925, 5.512, 22.93], [3.426, 2.789, 23.124], [5.175, 5.553, 24.888], [3.426, 4.26, 24.515], [8.679, 3.113, 24.941], [1.674, 1.678, 23.41], [6.999, 6.652, 15.656], [5.177, 8.363, 24.938], [6.927, 4.26, 24.513], [1.677, 5.555, 24.894], [8.84, 8.142, 14.12], [8.136, 0.632, 17.175], [10.311, 5.072, 16.996], [10.342, 3.773, 15.773], [2.056, 3.514, 14.436], [6.744, 9.585, 15.404], [0.293, 1.282, 19.029], [5.658, 8.014, 15.454], [9.09, 8.641, 17.81], [3.533, 3.864, 19.361], [4.346, 6.87, 14.559], [5.037, 0.61, 15.113], [8.483, 5.093, 17.415], [5.395, 7.51, 17.391], [3.377, 1.442, 15.05], [4.76, 4.797, 16.734], [4.235, 9.444, 15.726], [1.951, 6.476, 10.571], [6.965, 6.599, 19.239], [10.142, 6.89, 16.167], [2.19, 10.692, 16.956], [3.142, 4.791, 17.597]]}, "run_times": ["melt and quench of 2 cells with the learned potential PET-MAD, 64 runs (166 atoms): 1,967 to 9,373 s each on 4 vCPUs (AMD EPYC, Intel Xeon).", "r²SCAN relaxation, 128 runs (166 atoms): 128 to 1,095 s each on 16 vCPUs (AMD EPYC, Intel Xeon).", "HSE06 single point, 4 runs (166 atoms): 546 to 1,048 s each on 16 vCPUs (AMD EPYC, Intel Xeon)."]}